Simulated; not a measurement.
{"series": "A metal's adatom takes a ligand from the terrace and desorbs (the metal and its face: Re on Re(0001); the element that it takes: Cl; the atoms of that element that it already has: 0; its other ligands, which are O atoms: 3)", "what_changes": "the atoms of that element on the cell's terrace", "about": "These values are gathered from the members' own records, and the series may have further members that aren't given here. A pair of members is compared in the methods that have both. The methods disagree on it if two put it in opposite orders, each by more than any stated margin, and it's otherwise too close to tell if one is within that margin. Signs are counted likewise. A percentage is null where the mean size is within the margin. Agreement between methods doesn't show that they're right.", "quantities": [{"quantity": "the reaction energy of the ligand's uptake, to the lowest adsorbed product found, in eV", "methods_and_checks": ["Plane-wave PAW DFT on slabs in the DFT code, with no zero-point terms. A learned potential proposed the structures, r²SCAN+rVV10 converged them, and any other method is a single point on those. This sort of step hasn't been checked against measurements. In a related check of 14 measured bonds of H, O, Cl and I atoms to metals, r²SCAN+rVV10 overbound by a mean 12% (28% in the four with a halogen), where RPBE erred by 5%. RPBE has no dispersion term, so can put a state that dispersion binds, as it does a large adsorbed molecule, far too high. The methods' agreement is therefore also counted without it."], "members": [{"member": "1", "note": "Its own record lists a doubt. It counts from a form of the surface 0.12 eV below the prepared one. One of its adsorbed product's ligands still sits in a hollow of the terrace.", "rev-vdW-DF2": 1.11, "RPBE": 1.29}, {"member": "4", "note": "Its own record lists a doubt. One of its adsorbed product's ligands still sits in a hollow of the terrace.", "r²SCAN+rVV10": 0.78, "rev-vdW-DF2": 0.92}, {"member": "6", "note": "Its own record lists a doubt. It counts from a form of the surface 0.26 eV below the prepared one.", "r²SCAN+rVV10": 1.07, "rev-vdW-DF2": 0.89}]}, {"quantity": "the desorption energy of the lowest adsorbed product found, in eV", "methods_and_checks": ["Plane-wave PAW DFT on slabs in the DFT code, with no zero-point terms. A learned potential proposed the structures, r²SCAN+rVV10 converged them, and any other method is a single point on those. This sort of step hasn't been checked against measurements. In a related check of 14 measured bonds of H, O, Cl and I atoms to metals, r²SCAN+rVV10 overbound by a mean 12% (28% in the four with a halogen), where RPBE erred by 5%. RPBE has no dispersion term, so can put a state that dispersion binds, as it does a large adsorbed molecule, far too high. The methods' agreement is therefore also counted without it."], "members": [{"member": "1", "note": "Its own record lists a doubt. One of its adsorbed product's ligands still sits in a hollow of the terrace.", "r²SCAN+rVV10": 3.5, "rev-vdW-DF2": 2.89, "RPBE": 1.11}, {"member": "4", "note": "Its own record lists a doubt. One of its adsorbed product's ligands still sits in a hollow of the terrace.", "r²SCAN+rVV10": 3.55, "rev-vdW-DF2": 2.87}, {"member": "6", "note": "Its own record lists a doubt.", "r²SCAN+rVV10": 3.28, "rev-vdW-DF2": 2.75, "RPBE": 1.23}]}, {"quantity": "the reaction energy, to the product in the gas, in eV", "methods_and_checks": ["Plane-wave PAW DFT on slabs in the DFT code, with no zero-point terms. A learned potential proposed the structures, r²SCAN+rVV10 converged them, and any other method is a single point on those. This sort of step hasn't been checked against measurements. In a related check of 14 measured bonds of H, O, Cl and I atoms to metals, r²SCAN+rVV10 overbound by a mean 12% (28% in the four with a halogen), where RPBE erred by 5%. RPBE has no dispersion term, so can put a state that dispersion binds, as it does a large adsorbed molecule, far too high. The methods' agreement is therefore also counted without it."], "members": [{"member": "1", "note": "Its own record lists a doubt. It counts from a form of the surface 0.12 eV below the prepared one. One of its adsorbed product's ligands still sits in a hollow of the terrace.", "r²SCAN+rVV10": 4.7, "rev-vdW-DF2": 4.0, "RPBE": 2.4}, {"member": "4", "note": "Its own record lists a doubt. One of its adsorbed product's ligands still sits in a hollow of the terrace.", "r²SCAN+rVV10": 4.33, "rev-vdW-DF2": 3.79, "RPBE": 2.17}, {"member": "6", "note": "Its own record lists a doubt. It counts from a form of the surface 0.26 eV below the prepared one.", "r²SCAN+rVV10": 4.35, "rev-vdW-DF2": 3.64, "RPBE": 1.79}], "agreement": {"margin": 0.03, "all methods but RPBE": {"on_each_member's_sign": {"agree": 3, "disagree": 0}, "on_each_pair's_order": {"agree": 2, "disagree": 0, "too_close_to_tell": 1}}, "all methods": {"on_each_member's_sign": {"agree": 3, "disagree": 0}, "on_each_pair's_order": {"agree": 2, "disagree": 0, "too_close_to_tell": 1}}, "rev-vdW-DF2 against r²SCAN+rVV10": {"on_each_member's_sign": {"agree": 3, "disagree": 0}, "on_each_pair's_order": {"agree": 2, "disagree": 0, "too_close_to_tell": 1}, "mean_difference": -0.65, "mean_absolute_difference_as_percent_of_the_mean_size": 14.6, "mean_absolute_difference_in_changes_between_members_as_percent_of_their_mean_size": 45.9}, "RPBE against r²SCAN+rVV10": {"on_each_member's_sign": {"agree": 3, "disagree": 0}, "on_each_pair's_order": {"agree": 2, "disagree": 0, "too_close_to_tell": 1}, "mean_difference": -2.34, "mean_absolute_difference_as_percent_of_the_mean_size": 52.5, "mean_absolute_difference_in_changes_between_members_as_percent_of_their_mean_size": 108.1}}}]}